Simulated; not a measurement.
{"formula": "Fe4CoAl2", "space_group": "R-3m", "property": "relaxed structure and formation energy", "method": {"name": "r²SCAN", "program": "dft", "known_error": "On magnetic metals in our tests, it missed measured formation enthalpies by 0.08 eV per atom and volumes by 2% on average. Its competing phases and elements may have used one too. Put on one zero, their energies agreed within 0.13 meV per atom in nine of ten, but about one magnetic run in fifty ended in another state."}, "notes": ["A learned potential took the relaxation's first steps, and DFT finished it. No distortion of lower symmetry was looked for, except any that an order of spins or orbitals brings, so the crystal may be unstable against one.", "The hull is built from a list of measured and predicted phases of these elements, in the same method. Most of those were relaxed by a learned potential and then loosely by DFT, which in a few left the potential's cell as it was.", "In our tests the cohesive energies of 22 transition metals missed by 0.4 eV per atom on average, and a compound carries its elements' errors in proportion.", "The states at the Fermi level are averaged over about 0.1 eV.", "A label such as Fe1 counts that element's sites, in the structure's order.", "The formation energy is relative to ferromagnetic bcc Fe, ferromagnetic fcc Co (lower in r²SCAN than its usual form) and fcc Al.", "Our list of phases has no other structure of this formula, so none was compared.", "r²SCAN puts the magnetic metals Cr, Fe and Co too low in energy beside many of their compounds, so one that has been made can seem unstable, most of all where that element is among its competing phases. In our tests, the formation energies of CoSb, Co₂P, Zr₂Co, HfCo₂, FeGe, FeSi and Cr₃Si lay about 0.1 to 0.2 eV per atom above measured ones, but those of Pt's alloys with Cr or Fe (CrPt₃, FePt, FePt₃ and Fe₃Pt) lay about as far below.", "r²SCAN can give a metal moments that are too large, or that the real one lacks, and can choose the wrong order."], "values": {"formation_energy_eV_per_atom": -0.213, "energy_above_hull_meV_per_atom": 54, "cohesive_energy_eV_per_atom": 4.58, "band_gap_eV": 0.0, "states_at_fermi_level_per_eV_per_atom": 0.53, "unenhanced_sommerfeld_coefficient_mJ_per_K2_per_mol_of_atoms": 1.25, "density_g_per_cm3": 6.66, "volume_Å3_per_atom": 11.98, "magnetic_order": "ferromagnetic", "kind_of_order_is_decided_in_this_method": true, "net_moment_μB_per_formula_unit": 10.78, "dimensions_of_bonding": 3, "is_polar": false, "nearest_neighbours_Å": {"Fe–Fe": 2.31, "Fe–Co": 2.39, "Co–Al": 2.51}, "neighbours": {"Fe1": "1 Co at 2.39 Å, 9 Fe (3 at 2.44, 3 at 2.57 and 3 at 2.89 Å) and 4 Al (1 at 2.57 and 3 at 2.81 Å)", "Fe2": "7 Fe (1 at 2.31, 3 at 2.44 and 3 at 2.89 Å) and 4 Al (3 at 2.52 and 1 at 2.61 Å)", "Co": "2 Fe at 2.39 Å and 6 Al at 2.51 Å", "Al": "3 Co at 2.51 Å, 8 Fe at 2.52 to 2.81 Å and 3 Al at 2.91 Å"}, "lowest_mixture_of_other_formulas": [{"formula": "Fe3Al", "space_group": "R-3m", "share_of_atoms": 0.714, "formation_energy_eV_per_atom": -0.188, "structure_is_from": "our own calculations"}, {"formula": "CoAl", "space_group": "Pm-3m", "share_of_atoms": 0.143, "formation_energy_eV_per_atom": -0.537, "structure_is_from": "the Materials Project"}, {"formula": "Co2FeAl", "space_group": "Fm-3m", "share_of_atoms": 0.143, "formation_energy_eV_per_atom": -0.393, "structure_is_from": "the Materials Project"}], "energy_above_that_mixture_meV_per_atom": 54}, "structure": {"cell": {"a": 4.079, "c": 17.462}, "sites": [["Fe", "6c", 0, 0, 0.1369], ["Fe", "6c", 0, 0, 0.4339], ["Co", "3a", 0, 0, 0], ["Al", "6c", 0, 0, 0.2844]], "relaxed_in": "r²SCAN", "before_relaxation": {"source": "a calculated one from the Alexandria database", "space_group": "R-3m", "cell": {"a": 4.032, "c": 17.533}, "sites": [["Fe", "6c", 0, 0, 0.1396], ["Fe", "6c", 0, 0, 0.433], ["Co", "3a", 0, 0, 0], ["Al", "6c", 0, 0, 0.2845]]}}, "notes_on_the_results": {"notes": ["The relaxed crystal is itself among the listed phases, one from Alexandria."]}, "run_times": {"relaxation_and_ground_state": ["The learned potential PET-OMat, first guess at the structure, which DFT may not use (7 atoms): 8 s on 4 vCPUs (Intel Xeon).", "r²SCAN single point, 9 runs: from 5 s (7 atoms, 108 k-points, spin-polarised) to 27 s (7 atoms, 1,323 k-points, spin-polarised) on 4 vCPUs, summing to 2.2 min.", "r²SCAN single point, 6 runs (spin-polarised): from 6 s (14 atoms, 196 k-points, light settings) to 20 s (28 atoms, 256 k-points, light settings) on 16 vCPUs (AMD EPYC), summing to 74 s.", "r²SCAN relaxation (7 atoms, 500 k-points, spin-polarised, 6 steps): 19 s on 4 vCPUs (Intel Xeon 6975P-C).", "r²SCAN relaxation, 4 runs (spin-polarised): from 13 s (14 atoms, 225 k-points, 2 steps) to 51 s (28 atoms, 120 k-points, 7 steps) on 16 vCPUs (AMD EPYC), summing to 2.0 min.", "r²SCAN single point, 6 runs (spin-polarised, light settings): from 26 s (7 atoms, 392 k-points) to 2.8 min (14 atoms, 196 k-points) on 4 vCPUs (AMD EPYC), summing to 11 min.", "r²SCAN single point, 4 runs (14 atoms, 196 k-points, spin-polarised, light settings): 28 s to 2.7 min each on 16 vCPUs, summing to 5.6 min.", "r²SCAN single point with band energies (7 atoms, 1,323 k-points, bands at 264 k-points, spin-polarised): 40 s on 4 vCPUs (Intel Xeon 6975P-C).", "Together these used 3.3 vCPU-hours."]}}